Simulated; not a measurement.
{"formula": "CoScO3", "space_group": "Pnma", "property": "effective masses", "method": {"name": "r²SCAN+U without spin–orbit coupling or phonons, as the bare bands' conductivity masses, averaged over each edge's carriers at 300 K", "program": "The DFT code and BoltzTraP2 26.3.1"}, "notes": ["A carrier's mass is the harmonic mean over directions.", "The distance to the next band is the least at one k-point, among the states within 0.1 eV of the edge.", "Coordinates of k are in the reciprocal axes of the conventional cell.", "The remaining notes are on the crystal's structure and ground state.", "In a compound of low-spin Fe, Co or Ni without moments, the gap in r²SCAN+U can be too wide as well as too narrow."], "caution": "Some of these results are doubtful; see the notes after them.", "structure": {"cell": {"a": 5.27, "b": 7.155, "c": 4.912}, "sites": [["Co", "4a", 0, 0, 0], ["Sc", "4c", 0.0795, 0.25, 0.4725], ["O", "4c", 0.451, 0.25, 0.6292], ["O", "8d", 0.1924, 0.5641, 0.6846]], "relaxed_in": "r²SCAN+U (U = 2.3 eV on Co)", "starting_structure": "a calculated one from the Materials Project"}, "values": {"electron_mass_mₑ": 1.8, "electron_masses_by_direction_mₑ": {"along a": 1.4, "along c": 1.4, "along b": 4.2}, "electron_density_of_states_mass_mₑ": 4.5, "effective_density_of_conduction_states_at_300_K_per_cm3": 2.4e+20, "conduction_bottom_at": "Γ", "distance_to_the_next_conduction_band_eV": 0.0, "hole_mass_mₑ": 4.2, "hole_masses_by_direction_mₑ": {"along a": 2.9, "along c": 4.7, "along b": 6.7}, "hole_density_of_states_mass_mₑ": 7.6, "effective_density_of_valence_states_at_300_K_per_cm3": 5.3e+20, "valence_top_at": "zone-boundary point k = (0.5, 0, 0.5)", "distance_to_the_next_valence_band_eV": 0.0}, "ground_state": {"method": "r²SCAN+U", "program": "dft", "energy_above_hull_meV_per_atom": 46, "magnetic_order": "none"}, "notes_on_the_results": {"notes": ["Two bands meet at the valence top, to within 5 meV."], "on_the_method": {"known_error": "We have no test on bands as narrow as its holes', whose masses depend strongly on the functional and the U, and whose real carriers often hop as small polarons."}}, "run_times": {"this_property": ["r²SCAN+U single point with band energies, 5 runs (20 atoms, 200 k-points): from 12 s (bands at 250 k-points) to 28 s (bands at 320 k-points) on 16 vCPUs, summing to 1.7 min.", "r²SCAN+U single point with band energies (20 atoms, 200 k-points, bands at 17 k-points): 44 s on 4 vCPUs (Intel Xeon).", "BoltzTraP2, band interpolation and Boltzmann transport (20 atoms, 10 bands, 570 irreducible k-points): 31 s on 4 vCPUs (AMD EPYC).", "Together these used 32 vCPU-minutes."]}}